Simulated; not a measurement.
{"formula": "Zn7Al5", "space_group": "C2/m", "property": "optical response and colour of a metal", "method": {"name": "r²SCAN", "program": "dft", "known_error": "In our tests on 21 metals, its reflectance near 633 nm missed the measured one by 4 percentage points in the median, but by 19 to 28 in copper, TiN and AuAl₂, and in an earlier test by 38 in VN."}, "notes": ["The spectrum is that of independent particles, without local fields or spin–orbit coupling. The free electrons' damping isn't calculated, but taken as 0.1 eV. The transitions between bands are smeared by 0.1 eV, and their lifetimes, which would smooth peaks and dips, are left out.", "A reflectance is a flat surface's at normal incidence, and the colour is that of its mirror reflection in daylight. They and ε are means over polarisations. The film is free-standing and has that mean ε, and the sunlight is AM1.5G. The sphere is far smaller than the wavelength, and a value for a range is a mean over photon energy.", "The lowest plasmon is taken as the first energy at which ε₁ rises through zero with an ε₂ under 2, or under 5 if that zero is sharp. The strongest peak of energy loss can lie far higher. Over 8 eV ε₁ often grazes zero, so the plasmon can be many eV wide, and another zero could have counted. Its energy hasn't been tested against measurement."], "structure": {"cell": {"a": 12.101, "b": 2.731, "c": 11.61, "beta": 92.73}, "sites": [["Zn", "2a", 0, 0, 0], ["Zn", "4i", 0.1825, 0, 0.5851], ["Zn", "4i", 0.3607, 0, 0.8553], ["Zn", "4i", 0.4459, 0, 0.2696], ["Al", "2d", 0, 0.5, 0.5], ["Al", "4i", 0.1354, 0, 0.3438], ["Al", "4i", 0.3196, 0, 0.084]], "relaxed_in": "r²SCAN", "starting_structure": "a calculated one from the Alexandria database"}, "values": {"unscreened_plasma_energy_of_free_electrons_eV": 7.57, "least_unscreened_plasma_energy_over_polarisations_eV": 6.61, "polarisation_of_plasmon_and_onset": "in the direction in which the crystal conducts best", "lowest_plasmon_eV": 13.73, "interband_onset_eV": null, "reflectance_percent": {"450 nm": 87, "550 nm": 88, "633 nm": 87, "650 nm": 87}, "permittivity_at_633_nm": {"ε1": -47, "ε2": 27}, "interband_ε2": {"0.5 eV": 202, "0.75 eV": 133, "1 eV": 97, "1.25 eV": 71, "1.5 eV": 49, "2 eV": 25, "3 eV": 7.8, "5 eV": 1.6}, "plasmonic_quality_−ε1/ε2_at_633_nm": 1.7, "colour_CIELAB": {"L*": 95, "a*": 0, "b*": 0, "C*": 1}, "sunlight_absorbed_by_an_opaque_piece_percent": 13, "daylight_through_a_10_nm_film_percent": 10, "width_of_hyperbolic_range_eV": 0.0, "absorption_of_a_small_sphere_in_water_um2_per_um3": {"400 to 700 nm": 3.9, "700 to 1350 nm": 1.1}, "mean_interband_ε2_from_800_to_2500_nm": 102}, "ground_state": {"method": "r²SCAN", "program": "dft", "energy_above_hull_meV_per_atom": 101, "magnetic_order": "none"}, "notes_on_the_results": {"notes": ["The free electrons' plasma energy is 7.57 eV (8.1 at 26° from c, 7.9 along b and 6.6 at 29° from a). The plasmon is given for light polarised in the direction in which the crystal conducts best. With the transitions between bands, the lowest plasmon lies at 13.73 eV, where that polarisation's ε₁ rises through zero and ε₂, with the free electrons' part, is 0.41.", "For light polarised in the direction in which the crystal conducts best, the ε₂ of the transitions between bands is already over 1 at 0.3 eV, the lowest energy that is looked at, so no onset is given. A clear window, in which it stays under 1 just above the plasmon, is looked for only where the plasmon lies under 5 eV.", "At 633 nm, depending on the polarisation, the reflectance runs from 84 to 90%, a contrast of 6 points.", "The absorption of a small sphere of it in water has no strong, clear peak between 0.5 and 5 eV, but rises to 49 μm² per μm³ by 5 eV. The sphere's plasmon needs ε₁ near −3.5 and a small ε₂."]}, "run_times": {"this_property": ["r²SCAN single point with independent-particle optics (12 atoms, 324 k-points, 110 bands, k·p interpolation between the k-points): 36 s on 16 vCPUs (AMD EPYC)."]}}